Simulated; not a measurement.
{"formula": "Mn3FeCl8", "space_group": "C2/m", "property": "effective masses", "method": {"name": "r²SCAN+U+rVV10 without spin–orbit coupling or phonons, as the bare bands' conductivity masses, averaged over each edge's carriers at 300 K", "program": "Our DFT code and BoltzTraP2 26.3.1"}, "notes": ["A carrier's mass is the harmonic mean over directions.", "The distance to the next band is the least at one k-point, among the states within 0.1 eV of the edge.", "The moments are held in their order, which a real crystal may have lost at 300 K. Another order, even of nearly the same energy, can halve or double a heavy mass.", "Values are capped at 50 mₑ. A heavier mass is only rough, and the interpolation's noise can make it far too light.", "These masses can depend strongly on the U, and with the same U two codes differed by a quarter in one of our tests. Real carriers in such a crystal may hop as small polarons, which are left out.", "The remaining notes are on the crystal's structure and ground state.", "In our tests on five chlorides and bromides, the gap in r²SCAN with a U was up to 1.5 eV too narrow.", "r²SCAN+U+rVV10 can choose the wrong magnetic order, or give one to a crystal that really has none.", "With a U, an order of the d orbitals can distort a crystal far more than it really does."], "caution": "Some of these results are doubtful; see the notes after them.", "values": {"electron_mass_mₑ": 4.8, "electron_masses_by_direction_mₑ": {"along b": 1.6, "at 19° from the normal to the ab plane": "over 50", "at 19° from a": "over 50"}, "electron_mass_within_layers_mₑ": 3.2, "electron_density_of_states_mass_mₑ": 8.1, "effective_density_of_conduction_states_at_300_K_per_cm3": 5.8e+20, "distance_to_the_next_conduction_band_of_its_spin_eV": 0.18, "hole_mass_mₑ": 9.8, "hole_masses_by_direction_mₑ": {"at 20° from the normal to the ab plane": 5.6, "along b": 8.0, "along [10−1]": "over 50"}, "hole_mass_within_layers_mₑ": 6.6, "hole_density_of_states_mass_mₑ": 7.6, "effective_density_of_valence_states_at_300_K_per_cm3": 5.2e+20, "distance_to_the_next_valence_band_of_its_spin_eV": 0.0}, "structure": {"cell": {"a": 12.399, "b": 7.31, "c": 7.191, "beta": 123.81}, "sites": [["Mn", "2a", 0, 0, 0], ["Mn", "4f", 0.25, 0.25, 0.5], ["Fe", "2b", 0, 0.5, 0], ["Cl", "4i", 0.2453, 0, 0.2512], ["Cl", "4i", 0.2557, 0, 0.749], ["Cl", "8j", 0.0027, 0.2554, 0.244]], "relaxed_in": "r²SCAN+U+rVV10 (U = 1.7 eV on Mn and 2.5 eV on Fe)", "starting_structure": "a calculated one from the Alexandria database"}, "ground_state": {"method": "r²SCAN+U+rVV10", "program": "our DFT code", "energy_above_hull_meV_per_atom": 1, "magnetic_order": "antiferromagnetic"}, "repeats": [{"of": "a calculation of effective masses", "report": ["Carrier masses, on the structure that our DFT code relaxed, by BoltzTraP2 on VASP's bands in r²SCAN+U+rVV10 without spin–orbit coupling, whose gap is 2.63 eV. They are averaged over the carriers in all of a band edge's valleys at 300 K, with one relaxation time.", "Electrons: 1.24 mₑ along b, 33.0 at 20° from the normal to the ab plane and 3000 at 20° from a, with a harmonic mean of 3.57. Within the layers the mass runs from 1.24 mₑ along b to 33.0 at 20° from the normal to the ab plane, with a harmonic mean of 2.38. Their density-of-states mass, with all bands and valleys, is 5.86 mₑ. At the edge's own wavevector, the next band of its spin lies 0.17 eV higher. Among the states within 0.1 eV of the edge, that vertical distance falls to about 0.15 eV.", "Holes: 7.28 mₑ at 20° from the normal to the ab plane, 16.1 along b and 5500 along [10−1], with a harmonic mean of 15.0. Within the layers the mass runs from 7.28 mₑ at 20° from the normal to the ab plane to 16.1 along b, with a harmonic mean of 10.0. Their density-of-states mass, with all bands and valleys, is 8.54 mₑ. At the edge's own wavevector, the next band of its spin lies 0.58 eV lower. Among the states within 0.1 eV of the edge, that vertical distance falls to about 0.39 eV.", "A mass over 50 mₑ is only rough, and the interpolation's noise can make it far too light.", "The magnetic cell is twice as large as the crystal's primitive cell. That folds the bands, so the next band can be the same one, brought from another wavevector.", "Each run chooses its own uniform k-mesh, which here has 108 points, so part of any difference from another run may be the mesh's.", "These masses can depend strongly on the U, and with the same U two codes differed by a quarter in one of our tests. Real carriers in such a crystal may hop as small polarons, which are left out.", "VASP can't search for the lowest filling of the d orbitals, so it was started from the one that our DFT code found, and kept that."], "run_times": {"this_calculation": ["Our DFT code, r²SCAN+U+rVV10 single point, 4 runs (24 atoms, spin-polarised): from 5 s (15 k-points, light settings) to 23 s (24 k-points) on 16 vCPUs, summing to 71 s.", "Our DFT code, r²SCAN+U+rVV10 search for the lowest filling of the orbitals, 2 runs (24 atoms, 4 k-points, spin-polarised, light settings): 45 s to 14 min each on 4 vCPUs (Intel Xeon).", "BoltzTraP2, band interpolation and Boltzmann transport (24 atoms, 8 bands, 347 irreducible k-points): 4 s on 4 vCPUs (Intel Xeon)."]}}], "notes_on_the_results": {"notes": ["Electrons: 1.62 mₑ along b, 240 at 19° from the normal to the ab plane and 5900 at 19° from a, with a harmonic mean of 4.83. Within the layers the mass runs from 1.62 mₑ along b to 240 at 20° from the normal to the ab plane, with a harmonic mean of 3.22, or 3.14 with the heavier counted as 50. Their density-of-states mass, with all bands and valleys, is 8.10 mₑ. At the edge's own wavevector, the next band of its spin lies 0.22 eV higher. Among the states within 0.1 eV of the edge, that vertical distance falls to about 0.18 eV.", "Holes: 5.57 mₑ at 20° from the normal to the ab plane, 7.99 along b and 1300 along [10−1], with a harmonic mean of 9.81. Within the layers the mass runs from 5.57 mₑ at 20° from the normal to the ab plane to 7.99 along b, with a harmonic mean of 6.56. Their density-of-states mass, with all bands and valleys, is 7.57 mₑ. At the edge's own wavevector, the next band of its spin lies 0.15 eV lower. Among the states within 0.1 eV of the edge, that vertical distance falls to zero.", "The magnetic cell is twice as large as the crystal's primitive cell. That folds the bands, so the next band can be the same one, brought from another wavevector.", "The remaining notes are on the crystal's structure and ground state.", "The crystal's structure is within 0.1 Å of space group R-3m.", "The crystal's relaxation began in space group R-3m with 12 atoms in the primitive cell, and didn't keep that symmetry."], "on_the_method": {"known_error": "We have no test on magnets or on bands as narrow as its electrons' and holes', whose masses depend strongly on the functional and the U, and whose real carriers often hop as small polarons."}}, "run_times": {"this_property": ["Our DFT code, r²SCAN+U+rVV10 single point with band energies, 5 runs (24 atoms, 72 k-points, spin-polarised): from 45 s (bands at 34 k-points) to 2.9 min (bands at 320 k-points) on 16 vCPUs, summing to 8.4 min.", "BoltzTraP2, band interpolation and Boltzmann transport (24 atoms, 18 bands, 356 irreducible k-points): 6 s on 4 vCPUs (AMD EPYC).", "Together these used 2.2 vCPU-hours."]}}